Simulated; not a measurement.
{"material": "amorphous Zn₅₇Mg₁₇Ga₁₆In₁₀ oxide", "family": "amorphous oxide semiconductors", "design": {"base": "Zn", "second": "Mg", "second_percent": 17, "third": "Ga", "third_percent": 16, "fourth": "In", "fourth_percent": 10}, "nominal_atomic_percent": {"Ga": 7.51, "In": 4.69, "Mg": 7.98, "O": 53.05, "Zn": 26.76}, "method": "The learned potential PET-MAD-S 1.6 cooled 6 melts of about 99 atoms (starting temperature 2500 to 3000 K) at 58 to 170 K/ps, with its pressure corrected to DFT's, to 45% of their starting temperature, and then to 300 K in a few ps. r²SCAN+rVV10 then relaxed each glass's atoms and volume at 0 K. Springs kept the hot anions from pairing. So fast a quench leaves more disorder than a real glass has, and the composition may really crystallise or unmix. VASP then calculated the cells in r²SCAN+rVV10 at one k-point, without spin. A cell counts as relaxed if no force is over 0.15 eV/Å. A learned potential proposes how the ions follow a strain or a field, and directions in which it slides are pinned. That can leave one cell's modulus a fifth too high. The moduli are Voigt's averages, an upper bound. Neighbours are counted within 1.32 times the cation's usual distance to its three nearest anions, and their means are over the cations. The mean bond length averages each kind of bond's median. The formation energy is from the elements' crystals and molecules, whose runs had their own cutoff and k-meshes, with no correction. The electrons' responses are plain r²SCAN's. ε∞ is from our DFT code, by perturbation theory on a 3×3×3 mesh, with the cells as VASP had relaxed them. The ions' part of κ is VASP's, with Born charges from a finite field at one k-point. The spectrum is VASP's, of independent electrons on a 3×3×3 mesh, with the empty bands raised by HSE06's shift. Tauc's line is fitted where α is 30,000 to 200,000 per cm, and no gap is given where it ends well below the cells' lowest transitions. The index is at 633 nm, from our DFT code's ε∞, with that spectrum's dispersion.", "check_against_measurements": {"summary": "Against measurements on dense films and bulk glasses of oxides and oxynitrides, this method's mean error, and its root-mean-square error in a change, were: density 1% low and 5% (45 cases); Young's modulus 18% low and 21% (29 cases); index 1% high and 3% (34 cases); dielectric constant κ 3% low and 37% (76 cases); Tauc gap 13% low and 23% (31 cases, and 1 with no value). Over amorphous materials of all sorts, they were 1% high and 2% for 50 bond lengths, and 1% high and 13% for 53 coordination numbers. No formation energy or thermal conductivity was compared. Those cases had ε∞ from VASP's finite field at one k-point, so the index and κ with our DFT code's ε∞ haven't been compared with measurements.", "properties": {"density": {"bar": "met", "least_change_taken_as_resolved": "12%"}, "Young's modulus": {"bar": "missed, with an error in a change of 21% (23% among films), against a bar of 11% and 64% for predicting no change", "least_change_taken_as_resolved": "26%"}, "refractive index": {"bar": "missed, with an error in a change of 4.1% among films, against a bar of 3.5% and 19% for predicting no change", "least_change_taken_as_resolved": "7%"}, "dielectric constant κ": {"bar": "missed, with an error in a change of 37% (45% among films), against a bar of 15% and 90% for predicting no change", "least_change_taken_as_resolved": "57%"}, "mean bond length": {"bar": "missed, with an error in a change of 2.7% among films, against a bar of 2% and 22% for predicting no change", "least_change_taken_as_resolved": "4%"}, "mean coordination number": {"bar": "missed, with an error in a change of 13% (15% among films), against a bar of 10% and 69% for predicting no change", "least_change_taken_as_resolved": "17%"}}}, "density_g_per_cm3": {"mean": 5.254, "standard_error": 0.028, "cells": 6}, "youngs_modulus_gpa": {"mean": 103.469, "standard_error": 2.569, "cells": 6}, "refractive_index": {"mean": 2.02, "standard_error": 0.007, "cells": 4}, "static_dielectric_constant": {"mean": 12.465, "standard_error": 0.33, "cells": 4}, "mean_coordination": {"mean": 4.423, "standard_error": 0.034, "cells": 6}, "mean_bond_length_angstrom": {"mean": 1.997, "standard_error": 0.003, "cells": 6}, "formation_energy_ev_per_atom": {"mean": -1.864, "standard_error": 0.006, "cells": 6}, "reuss_lower_bound_on_youngs_modulus_gpa": 98.099, "neighbours": {"Ga": {"O": {"number": 4.227, "median_distance_angstrom": 1.872}}, "In": {"O": {"number": 5.5, "median_distance_angstrom": 2.163}}, "Mg": {"O": {"number": 4.667, "median_distance_angstrom": 2.006}}, "O": {"Ga": {"number": 0.59, "median_distance_angstrom": 1.872}, "In": {"number": 0.489, "median_distance_angstrom": 2.163}, "Mg": {"number": 0.711, "median_distance_angstrom": 2.006}, "Zn": {"number": 2.127, "median_distance_angstrom": 1.99}}, "Zn": {"O": {"number": 4.214, "median_distance_angstrom": 1.99}}}, "notes_on_the_results": {"remarks": ["1 of the 6 melts showed Bragg peaks at first, and ended amorphous only when cooled again, faster.", "HSE06's highest filled and lowest empty levels at Γ, which may be a defect's, lie 2.68, 2.87, 2.68, 2.93 eV apart in the cells. It puts the six levels on each side of the gap 1.25 eV further apart, on average, than r²SCAN does.", "No Tauc gap is given, since the fitted line ends below the cells' lowest transitions.", "The cells' own indices are 2.021, 2.018, 2.037, 2.002, and those cells' mean density is 5.244 g/cm³."]}, "run_times": ["r²SCAN response to a field in our DFT code, 4 runs (98 to 100 atoms): 25 to 36 s each on one H100."]}